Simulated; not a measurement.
{"material": "amorphous SiO₂/largely crystalline HfO₂ with an oxide layer of 75% Sc and 25% Mg", "family": "dipole layers between amorphous silica and largely crystalline hafnia", "design": {"dopant": "Mg", "codopant": "Sc", "share": 75}, "added_cations_1e14_per_cm2": {"Mg": 1.81, "Sc": 5.44}, "method": "Learned potentials made this structure. NEP89 quenched the two films, and PET-MAD relaxed them, and then, with every mass set to 25 u, melted the middle of the stack at 5000 K, held it at 3200 K for 4.5 ps, cooled it to 1400 K in 9 ps and then to 100 K, and relaxed it. r²SCAN at 500 eV (PAW, Γ point, dipole correction) then relaxed it for up to 12 steps, towards 0.12 eV/Å. Atoms tagged 0 stayed where the potentials put them, and those tagged 2 moved as one body. The undoped stacks' and crystalline oxides' values were calculated beforehand in the DFT code, with the same PAW files. A threshold shift is the vacuum step of a blank, which is the same stack with a layer of HfO₂, less this stack's.", "check_against_measurements": "This method missed its check: for six elements, differences between mean shifts were 0.32 V off, where 0.25 was allowed and predicting no change gives 0.44. That supports a large change's direction, and not its size. The other quantities are unchecked. Measured with Sc alone, in other stacks: −0.05 V for a whole film of its oxide, with fixed charge taken out (Adachi et al., ECS Transactions 11(4), 157, 2007).", "limits": "There is no silicon channel, gate metal or fixed charge, and the layer was put at the interface by hand. The potentials have no explicit long-range electrostatics. PET-MAD's energies favour large dipoles more than r²SCAN's do, so it probably exaggerates differences between layers. The slab's free faces can set its gap. The melt's height is fixed by an assumed volume for each oxide, which the added thickness mostly repeats.", "note": "This is one small glass. Its step scatters from glass to glass by 0.6 to 1.2 V, depending on the layer, so only the mean of many is a prediction. A state's shares are as the DFT code divides it among the atoms, and another division would give other shares.", "zero_of_the_shifts": "The blank only adds HfO₂ to HfO₂, which should shift nothing, yet its vacuum step lies 0.26 ± 0.05 V from that of the stack with no layer, for an unknown cause. So the zero of these shifts is unsure by about that much, and those from the blank were mostly more negative than the measured ones. This layer's mean shift is negative from the blank and positive from the stack with no layer, so the calculation doesn't show which way it moves a threshold.", "threshold_shift_of_all_cells_V": {"mean": -0.183, "standard_error": 0.07, "cells": 128, "mean_from_the_stack_with_no_layer": 0.082}, "r2SCAN": {"vacuum_step_hafnia_less_silica_eV": -1.607, "slab_gap_eV": 4.312, "highest_filled_state_shares": {"Si": 0.0, "O": 0.95, "Hf": 0.04, "Sc": 0.0, "Mg": 0.0}, "lowest_empty_state_shares": {"Si": 0.0, "O": 0.41, "Hf": 0.58, "Sc": 0.01, "Mg": 0.0}, "threshold_shift_V": -0.234, "largest_force_left_eV_per_angstrom": 0.101, "dopants": {"Mg": {"effective_coordination_number": 4.47, "oxygen_bond_angstrom": 2.053, "share_of_its_oxygens_on_Si": 0.33, "share_of_its_oxygens_on_Hf": 0.56}, "Sc": {"effective_coordination_number": 4.85, "oxygen_bond_angstrom": 2.071, "share_of_its_oxygens_on_Si": 0.62, "share_of_its_oxygens_on_Hf": 0.54}}, "Si_O_Si_bridges": 40, "oxygens_on_one_Si": 17, "O_O_bonds": 0}, "structure_from_the_learned_potentials": {"cell_angstrom": [10.5, 10.5, 29.0], "elements": "Si O O O O Si Si O O O Si O Si O O Si Si O Si Si O O O O O O O Si O O Si O O O O O O O Si O Si Si O O Si O Si O O O O Si O O O O Si O O O Si O O Si O O Si O O Si Si Si O O O O Hf O O Hf Hf O O O O O Hf O O O O O Hf O O O Hf O O O O O O Hf O O Hf Hf Hf O O O O O Hf O O Hf Hf Hf O O Hf O O Hf O O O O Hf Hf O O Hf O Hf O Hf Hf O Hf Hf O O O Sc Sc O O O O O O Sc Mg Sc Sc O Mg O O Sc", "tags": "1111101001001000110101010100110100111100100110101001001000011110010110111121112112111211121211222122111121221212211111122222212121221122221222221111111111111111111", "positions_angstrom": [[5.17, 5.375, 15.75], [4.676, 8.022, 12.211], [3.234, 0.212, 14.728], [6.834, 9.701, 12.098], [7.614, 4.541, 12.765], [1.683, 9.349, 6.088], [9.112, 6.936, 9.748], [3.358, 4.165, 8.683], [4.925, 0.256, 5.845], [8.284, 8.118, 10.473], [9.61, 0.079, 6.272], [5.833, 0.377, 8.312], [1.856, 0.528, 13.924], [0.012, 7.313, 8.964], [5.95, 8.423, 5.516], [5.747, 9.278, 8.582], [7.928, 1.701, 10.138], [0.696, 6.476, 12.834], [7.364, 8.308, 6.36], [4.814, 1.68, 11.102], [2.105, 6.207, 7.931], [8.949, 2.768, 13.836], [8.967, 1.576, 6.094], [3.936, 7.751, 19.388], [4.511, 8.769, 7.637], [5.542, 8.777, 10.036], [7.072, 8.589, 7.943], [4.584, 9.181, 6.042], [8.569, 0.26, 10.609], [1.782, 10.476, 12.421], [1.116, 0.447, 8.393], [4.612, 2.551, 12.431], [8.209, 4.13, 6.784], [3.106, 8.949, 5.364], [9.686, 7.226, 15.383], [3.22, 5.96, 12.553], [6.342, 1.81, 10.522], [4.497, 0.133, 11.562], [8.014, 2.541, 7.016], [8.266, 6.064, 8.684], [5.688, 9.154, 16.828], [0.682, 6.831, 7.559], [0.907, 7.991, 6.481], [10.358, 9.001, 11.554], [5.394, 9.301, 11.535], [1.533, 2.036, 8.378], [8.575, 9.354, 11.528], [8.243, 2.182, 8.588], [1.508, 5.204, 10.407], [2.145, 10.183, 7.4], [6.48, 2.259, 6.608], [1.35, 9.51, 11.2], [10.131, 0.107, 7.829], [10.202, 5.732, 6.903], [5.223, 5.136, 17.373], [7.892, 6.78, 6.191], [8.597, 5.654, 7.135], [3.987, 2.076, 7.418], [8.492, 9.428, 5.952], [9.529, 5.906, 10.916], [0.416, 5.472, 11.587], [3.772, 6.414, 10.04], [8.724, 2.787, 11.033], [5.31, 1.259, 7.049], [0.48, 10.253, 5.394], [3.671, 1.989, 9.999], [3.064, 2.584, 8.616], [1.34, 10.372, 9.863], [2.307, 8.21, 11.173], [2.675, 5.5, 9.251], [3.507, 7.133, 11.485], [8.846, 3.594, 12.405], [6.198, 1.579, 14.612], [5.987, 0.103, 17.567], [1.982, 9.267, 21.822], [8.731, 1.126, 17.739], [7.843, 4.54, 18.089], [6.818, 5.377, 19.688], [8.981, 9.267, 21.82], [2.335, 9.169, 16.204], [2.312, 6.709, 19.321], [3.732, 8.941, 23.634], [8.727, 9.076, 13.189], [9.405, 8.949, 17.563], [10.449, 10.168, 19.968], [1.978, 1.295, 21.62], [0.016, 6.395, 17.094], [0.202, 6.983, 19.294], [3.683, 5.196, 20.02], [5.481, 4.016, 21.82], [3.978, 6.362, 15.398], [8.982, 4.019, 21.824], [5.868, 7.116, 19.543], [6.514, 9.034, 15.435], [3.731, 1.248, 23.574], [0.23, 6.5, 23.585], [3.733, 10.38, 22.104], [3.713, 0.173, 19.932], [7.232, 6.499, 23.58], [1.982, 4.019, 21.819], [7.412, 8.202, 19.958], [7.36, 0.347, 20.025], [1.431, 10.402, 17.455], [5.497, 0.862, 19.474], [0.234, 3.689, 23.633], [1.743, 7.532, 17.308], [5.481, 7.795, 23.21], [0.23, 10.382, 22.105], [4.071, 3.983, 18.495], [7.23, 3.689, 23.635], [8.347, 3.264, 19.436], [0.23, 8.943, 23.633], [8.979, 1.295, 21.623], [0.69, 10.207, 14.788], [2.346, 6.15, 14.302], [4.12, 9.082, 16.785], [6.237, 7.829, 17.584], [9.123, 1.534, 19.612], [9.311, 8.455, 19.485], [8.981, 7.795, 23.211], [8.982, 6.546, 21.626], [3.733, 6.499, 23.582], [5.481, 2.544, 23.21], [5.479, 1.294, 21.624], [0.231, 1.249, 23.576], [1.032, 3.259, 17.659], [7.23, 8.94, 23.634], [1.883, 2.158, 13.878], [5.479, 6.542, 21.627], [6.688, 5.8, 15.318], [8.981, 2.544, 23.209], [1.98, 7.796, 23.214], [9.91, 4.509, 17.581], [0.544, 2.177, 19.207], [0.232, 5.134, 22.111], [5.482, 9.266, 21.818], [3.732, 5.133, 22.109], [7.232, 1.248, 23.581], [10.034, 0.187, 16.564], [7.232, 5.131, 22.108], [1.98, 6.546, 21.629], [1.982, 2.544, 23.206], [7.233, 10.382, 22.107], [3.731, 3.69, 23.634], [7.424, 3.384, 16.459], [1.858, 8.008, 14.554], [10.436, 8.207, 13.701], [0.331, 3.245, 14.486], [8.501, 0.344, 15.346], [8.498, 6.475, 17.665], [1.091, 4.932, 15.383], [0.271, 2.171, 16.161], [2.011, 5.061, 18.138], [10.462, 4.1, 12.404], [7.738, 7.42, 16.057], [1.827, 0.576, 19.352], [6.998, 3.692, 14.453], [7.201, 1.379, 16.424], [4.913, 3.936, 14.985], [7.255, 10.204, 14.003], [2.931, 2.597, 17.715], [5.507, 2.691, 18.876], [4.281, 2.088, 14.258]]}, "structure_after_r2SCAN": {"cell_angstrom": [10.5, 10.5, 29.0], "elements": "Si O O O O Si Si O O O Si O Si O O Si Si O Si Si O O O O O O O Si O O Si O O O O O O O Si O Si Si O O Si O Si O O O O Si O O O O Si O O O Si O O Si O O Si O O Si Si Si O O O O Hf O O Hf Hf O O O O O Hf O O O O O Hf O O O Hf O O O O O O Hf O O Hf Hf Hf O O O O O Hf O O Hf Hf Hf O O Hf O O Hf O O O O Hf Hf O O Hf O Hf O Hf Hf O Hf Hf O O O Sc Sc O O O O O O Sc Mg Sc Sc O Mg O O Sc", "tags": "1111101001001000110101010100110100111100100110101001001000011110010110111121112112111211121211222122111121221212211111122222212121221122221222221111111111111111111", "positions_angstrom": [[5.289, 5.497, 15.684], [4.681, 8.039, 12.2], [3.406, 0.229, 14.618], [6.891, 9.646, 12.14], [7.717, 4.586, 12.698], [1.683, 9.349, 6.088], [9.108, 6.944, 9.752], [3.358, 4.165, 8.683], [4.925, 0.256, 5.845], [8.245, 8.107, 10.473], [9.61, 0.079, 6.272], [5.833, 0.377, 8.312], [2.005, 0.466, 13.836], [0.012, 7.313, 8.964], [5.95, 8.423, 5.516], [5.747, 9.278, 8.582], [7.942, 1.702, 10.126], [0.763, 6.503, 12.855], [7.364, 8.308, 6.36], [4.84, 1.712, 11.12], [2.105, 6.207, 7.931], [9.013, 2.767, 13.776], [8.967, 1.576, 6.094], [4.188, 8.019, 19.347], [4.511, 8.769, 7.637], [5.545, 8.83, 10.052], [7.072, 8.589, 7.943], [4.584, 9.181, 6.042], [8.571, 0.253, 10.565], [1.769, 10.167, 12.467], [1.116, 0.447, 8.393], [4.685, 2.59, 12.457], [8.209, 4.13, 6.784], [3.106, 8.949, 5.364], [9.779, 7.536, 15.374], [3.303, 5.95, 12.513], [6.367, 1.825, 10.533], [4.555, 0.169, 11.62], [8.014, 2.541, 7.016], [8.266, 6.064, 8.684], [5.878, 9.386, 16.806], [0.682, 6.831, 7.559], [0.907, 7.991, 6.481], [10.373, 8.873, 11.39], [5.432, 9.321, 11.566], [1.533, 2.036, 8.378], [8.614, 9.364, 11.487], [8.243, 2.182, 8.588], [1.529, 5.235, 10.411], [2.145, 10.183, 7.4], [6.48, 2.259, 6.608], [1.365, 9.39, 11.103], [10.131, 0.107, 7.829], [10.202, 5.732, 6.903], [5.458, 5.328, 17.316], [7.892, 6.78, 6.191], [8.597, 5.654, 7.135], [3.987, 2.076, 7.418], [8.492, 9.428, 5.952], [9.554, 5.941, 10.933], [0.449, 5.524, 11.592], [3.847, 6.365, 9.996], [8.781, 2.767, 11.008], [5.31, 1.259, 7.049], [0.48, 10.253, 5.394], [3.693, 2.001, 10.01], [3.064, 2.584, 8.616], [1.382, 10.396, 9.87], [2.353, 8.123, 11.019], [2.675, 5.5, 9.251], [3.582, 7.109, 11.422], [8.92, 3.6, 12.356], [6.375, 1.715, 14.637], [6.266, 0.296, 17.567], [2.327, 9.612, 21.799], [8.974, 1.24, 17.782], [8.132, 4.742, 18.032], [7.154, 5.586, 19.674], [9.325, 9.612, 21.797], [2.554, 9.236, 16.156], [2.594, 6.937, 19.308], [4.077, 9.286, 23.611], [8.931, 9.35, 13.143], [9.785, 9.012, 17.726], [10.802, 10.48, 19.974], [2.322, 1.64, 21.597], [-0.005, 6.983, 17.249], [0.43, 7.252, 19.415], [4.138, 5.531, 19.986], [5.826, 4.36, 21.797], [4.078, 6.478, 15.374], [9.327, 4.364, 21.801], [6.102, 7.273, 19.476], [6.625, 9.23, 15.37], [4.076, 1.593, 23.552], [0.575, 6.845, 23.562], [4.078, 10.725, 22.081], [4.032, 0.5, 19.905], [7.576, 6.844, 23.557], [2.327, 4.364, 21.796], [7.639, 8.406, 19.924], [7.729, 0.606, 20.027], [1.699, 10.507, 17.399], [5.848, 1.101, 19.466], [0.579, 4.034, 23.61], [1.962, 7.652, 17.339], [5.826, 8.14, 23.187], [0.575, 10.727, 22.082], [4.31, 4.194, 18.443], [7.575, 4.034, 23.612], [8.795, 3.542, 19.376], [0.575, 9.288, 23.61], [9.324, 1.64, 21.6], [0.875, 10.248, 14.826], [2.459, 6.144, 14.261], [4.311, 9.376, 16.794], [6.405, 8.049, 17.534], [9.544, 1.814, 19.563], [9.555, 8.73, 19.725], [9.325, 8.14, 23.188], [9.327, 6.891, 21.603], [4.077, 6.844, 23.559], [5.825, 2.888, 23.187], [5.824, 1.639, 21.601], [0.576, 1.594, 23.554], [1.339, 3.62, 17.366], [7.574, 9.285, 23.612], [1.949, 2.06, 13.652], [5.824, 6.887, 21.604], [6.769, 5.939, 15.154], [9.326, 2.889, 23.186], [2.325, 8.141, 23.191], [10.231, 4.96, 17.504], [0.91, 2.424, 18.933], [0.576, 5.479, 22.088], [5.827, 9.61, 21.795], [4.077, 5.478, 22.086], [7.577, 1.593, 23.558], [10.284, 0.33, 16.598], [7.577, 5.476, 22.085], [2.325, 6.891, 21.606], [2.326, 2.889, 23.183], [7.577, 10.727, 22.084], [4.076, 4.035, 23.611], [7.707, 3.572, 16.41], [1.959, 8.0, 14.589], [10.606, 8.36, 13.666], [0.469, 3.16, 14.34], [8.713, 0.416, 15.406], [8.48, 6.675, 17.529], [1.491, 4.663, 15.241], [0.412, 2.279, 16.115], [2.372, 5.182, 18.301], [10.524, 4.119, 12.356], [7.755, 7.549, 15.881], [2.14, 0.797, 19.225], [7.121, 3.81, 14.418], [7.476, 1.558, 16.431], [5.06, 4.046, 14.954], [7.448, 10.414, 13.981], [3.258, 2.972, 17.309], [5.786, 2.9, 18.814], [4.423, 2.151, 14.305]]}, "run_times": ["melt and quench of 2 cells with the learned potential PET-MAD, 64 runs (163 atoms): 2,967 to 6,470 s each on 4 vCPUs (AMD EPYC, Intel Xeon).", "r²SCAN relaxation, 128 runs (163 atoms): 99 to 826 s each on 16 vCPUs (AMD EPYC, Intel Xeon).", "HSE06 single point, 4 runs (163 atoms): 669 to 952 s each on 16 vCPUs (Intel Xeon)."]}